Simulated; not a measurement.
{"formula": "Ba3Ru(CN)3", "space_group": "P6_3/m", "property": "Mössbauer parameters", "of": {"nucleus": "99Ru"}, "method": {"name": "r²SCAN", "program": "dft", "known_error": "In our tests its isomer shifts missed 11 measured ones by 0.06 mm/s on average, of a range of 1.9."}, "notes": ["The parameters are for atoms at rest. Velocities are for the γ ray of 89.4 keV. The coupling is eQVzz, for the excited level's tabulated quadrupole moment Q of +231 mb (Stone, IAEA, INDC(NDS)-0833, 2021).", "The isomer shift is against Ru metal, from the density at the nucleus by a straight line that is fitted to the measured shifts of 11 sites. Four of those are complex ions, which we calculated in salts of our own choice. We haven't compared this nucleus's calculated couplings with measured ones."], "structure": {"cell": {"a": 9.286, "c": 5.777}, "sites": [["Ba", "6h", 0.3827, 0.0745, 0.25], ["Ru", "2c", "1/3", "2/3", 0.25], ["C", "6h", 0.1455, 0.697, 0.25], ["N", "6h", 0.0234, 0.716, 0.25]], "relaxed_in": "r²SCAN", "starting_structure": "a guess, made by putting other elements into another crystal's structure, and relaxing or resizing it with learned potentials"}, "values": {"sites": {"Ru": {"isomer_shift_mm_per_s": -0.04, "quadrupole_coupling_mm_per_s": 2.1, "Vzz_1e21_V_per_m2": 27.1, "asymmetry": 0, "Vzz_axis": "along c"}}}, "ground_state": {"method": "r²SCAN", "program": "dft", "energy_above_hull_meV_per_atom": 0, "magnetic_order": "none"}, "notes_on_the_results": {"notes": ["By Löwdin's projections, Ru's d orbitals hold 7.22 electrons, and dxy + dx²−y² − (dxz + dyz)/2 − dz² is −0.42, with z along the axis of Vzz. These counts move charge from anions to cations, so they compare only between sites with like neighbours, and to about 0.03 electron. A positive imbalance makes Vzz more positive, but uneven p orbitals, which aren't counted, often outweigh it."]}, "run_times": {"this_property": ["r²SCAN single point with electric field gradients, 2 runs (20 atoms): 10 s (243 k-points) and 16 s (539 k-points) on 16 vCPUs (AMD EPYC).", "r²SCAN single point (20 atoms, 243 k-points): 13 s on 16 vCPUs (AMD EPYC).", "Together these used 10 vCPU-minutes."]}}